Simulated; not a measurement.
{"formula": "Sr2MgSi2O7", "space_group": "P-42_1m", "property": "relaxed structure and ground state", "method": {"name": "r²SCAN", "program": "dft", "in_general": "The crystal is relaxed with density functional theory in a plane-wave PAW code, using r²SCAN, a meta-GGA functional, with spin. DFT starts from a learned potential's guess (PET-MAD or PET-OMat) where that lies near the starting structure, and from the starting structure too where the guess goes far. A few collinear magnetic orders are tried wherever a moment survives, and the relaxation keeps the starting symmetry unless such an order lowers it. All this is at 0 K, for perfectly ordered crystals, without zero-point energy, spin–orbit coupling, a Hubbard U or long-range dispersion forces."}, "structure": {"cell": {"a": 8.013, "c": 5.163}, "sites": [["Sr", "4e", 0.1653, 0.6653, 0.492], ["Mg", "2a", 0, 0, 0], ["Si", "4e", 0.3613, 0.8613, 0.0561], ["O", "2c", 0, 0.5, 0.8369], ["O", "4e", 0.3601, 0.8601, 0.7454], ["O", "8f", 0.0794, 0.1899, 0.8019]], "relaxed_in": "r²SCAN", "starting_structure": "a measured one from the Crystallography Open Database", "before_relaxation": {"space_group": "P-42_1m", "cell": {"a": 8.011, "c": 5.164}, "sites": [["Sr", "4e", 0.1659, 0.6659, 0.4926], ["Mg", "2a", 0, 0, 0], ["Si", "4e", 0.3647, 0.8647, 0.0542], ["O", "2c", 0, 0.5, 0.842], ["O", "4e", 0.3616, 0.8616, 0.7494], ["O", "8f", 0.0788, 0.1947, 0.8111]]}}, "values": {"volume_Å3_per_atom": 13.81, "density_g_per_cm3": 3.68, "formation_energy_eV_per_atom": -3.246, "cohesive_energy_eV_per_atom": 6.12, "band_gap_eV": 5.26, "least_direct_gap_eV": 5.54, "magnetic_order": "none"}, "measured": ["Measured at 293 K: a = 8.011 Å and c = 5.164 Å (Endo et al., Inorganic Chemistry, 2010; COD 4317123). The relaxed volume is the same. In the measured cell, the relaxed fractional coordinates put every atom within 0.07 Å of its measured place."], "notes_on_the_results": {"notes": ["Relaxed Sr₂MgSi₂O₇: space group P-42_1m, 24 atoms in the primitive cell, 13.81 Å³ per atom, 3.68 g/cm³", "Neighbours: Sr has 8 O at 2.55 to 2.78 Å. Mg has 4 O at 1.94 Å [MgO₄ tetrahedron, angles 106 to 116°]. Si has 4 O (1 at 1.60, 2 at 1.63 and 1 at 1.67 Å) [SiO₄ tetrahedron, angles 103 to 117°]. O1 has 2 Si at 1.67 Å (141° apart) and 2 Sr at 2.58 Å. O2 has 1 Si at 1.60 Å and 3 Sr (1 at 2.57 and 2 at 2.74 Å). O3 has 1 Si at 1.63 Å, 1 Mg at 1.94 Å and 2 Sr at 2.55 and 2.78 Å. The shortest Mg–Si distance is 3.11 Å, Si–Si 3.14 Å, Sr–Si 3.16 Å, Sr–Sr 3.75 Å and Sr–Mg 3.92 Å.", "Formation energy: −3.246 eV per atom, from fcc Sr (space group Fm-3m, ferromagnetic in r²SCAN, unlike the real metal; the moments lower it by about 8 meV per atom), hcp Mg (space group P6_3/mmc), Si (space group Fd-3m) and O₂ molecules.", "Magnetism: no moments survive from a start with parallel spins.", "Band gap (r²SCAN): 5.26 eV, indirect, from Z to Γ. The least direct gap is 5.54 eV, at Γ."]}, "run_times": {"this_calculation": ["r²SCAN single point, 2 runs (24 atoms): 21 s (24 k-points, spin-polarised) and 31 s (175 k-points) on 4 vCPUs (AMD EPYC).", "r²SCAN relaxation (24 atoms, 24 k-points, 4 steps): 18 s on 4 vCPUs (AMD EPYC).", "r²SCAN single point with band energies (24 atoms, 24 k-points, bands at 39 k-points): 8 s on 16 vCPUs (AMD EPYC).", "r²SCAN single point with band energies (24 atoms, 24 k-points, bands at 13 k-points): 22 s on 4 vCPUs (AMD EPYC).", "Together these used 8.3 vCPU-minutes."]}}